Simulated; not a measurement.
{"formula": "Ti3Cu3O", "space_group": "Fd-3m", "property": "electric field gradients and quadrupole couplings", "method": {"name": "r²SCAN", "program": "dft", "known_error": "In our tests on 74 crystals, none a known magnet or with a U, 83 quadrupole couplings lay typically 10% from the measured ones, but small ones can be far off, and in four salts with nearly degenerate d orbitals Fe's Mössbauer splittings were mostly 1.6 to 3 times too large."}, "notes": ["The gradients are for atoms at rest. Vzz is the tensor's principal value of largest size. A coupling is the size of eQVzz/h, for the isotope's tabulated quadrupole moment Q (Stone, IAEA, INDC(NDS)-0833, 2021). A site's number counts its element's sites in the structure's order.", "The gradients are those of the magnetic state, whose order, uneven filling of the orbitals or slight distortion can give a site a gradient or an asymmetry that the structure's symmetry forbids. Where it makes a site's atoms differ, the largest is given. An NQR line leaves out the hyperfine field of that order, which would split it.", "The remaining notes are on the crystal's structure and ground state.", "r²SCAN binds monovalent Cu in oxides too weakly against divalent Cu and the metal, by about 0.1 eV for each Cu atom in our test against measurement. So it makes Cu₂O unstable against CuO and Cu, though the real one is stable."], "caution": "Some of these results are doubtful; see the notes after them.", "structure": {"origin_choice": 2, "cell": {"a": 11.166}, "sites": [["Ti", "48f", 0.439, 0.125, 0.125], ["Cu", "16c", 0, 0, 0], ["Cu", "32e", 0.2087, 0.2087, 0.2087], ["O", "16d", 0.5, 0.5, 0.5]], "relaxed_in": "r²SCAN", "starting_structure": "a measured one from the Crystallography Open Database"}, "values": {"sites": {"Ti": {"Vzz_1e21_V_per_m2": -1.44, "asymmetry": 0.49, "isotope": "49Ti", "quadrupole_coupling_size_MHz": 8.62, "highest_NQR_line_MHz": 1.8}, "Cu1": {"Vzz_1e21_V_per_m2": -0.4, "asymmetry": 0.0, "Vzz_axis": "along ⟨111⟩", "isotope": "63Cu", "quadrupole_coupling_size_MHz": 2.13, "highest_NQR_line_MHz": 1.06}, "Cu2": {"Vzz_1e21_V_per_m2": 0.14, "asymmetry": 0.0, "Vzz_axis": "along ⟨111⟩", "isotope": "63Cu", "quadrupole_coupling_size_MHz": 0.732, "highest_NQR_line_MHz": 0.366}, "O": {"Vzz_1e21_V_per_m2": -0.62, "asymmetry": 0.0, "isotope": "17O", "quadrupole_coupling_size_MHz": 0.383, "highest_NQR_line_MHz": 0.115}}}, "ground_state": {"method": "r²SCAN", "program": "dft", "energy_above_hull_meV_per_atom": 5, "magnetic_order": "ferromagnetic"}, "notes_on_the_results": {"notes": ["At Cu1, a coarser mesh of k-points changes the gradient by 14%.", "At Cu2, a coarser mesh of k-points changes the gradient by 10%.", "By Löwdin's projections, Cu1's d orbitals hold 9.72 electrons, and dxy + dx²−y² − (dxz + dyz)/2 − dz² is −0.02, with z along the axis of Vzz; Cu2's d orbitals hold 9.69 electrons, and dxy + dx²−y² − (dxz + dyz)/2 − dz² is +0.01, with z along the axis of Vzz. These counts move charge from anions to cations, so they compare only between sites with like neighbours, and to about 0.03 electron. A positive imbalance makes Vzz more positive, but uneven p orbitals, which aren't counted, often outweigh it.", "At Ti and O, a coarser mesh of k-points may change the gradient by up to a quarter, or by 0.04 × 10²¹ V/m² where it is small.", "The remaining notes are on the crystal's structure and ground state.", "DFT often gives a metal weak moments that the real one lacks, so this one's may not be real."]}, "run_times": {"this_property": ["r²SCAN single point with electric field gradients, 2 runs (28 atoms, spin-polarised): 15 s (6×6×6 k-mesh) and 34 s (7×7×7 k-mesh) on 16 vCPUs (AMD EPYC).", "r²SCAN single point (28 atoms, 432 k-points, spin-polarised): 46 s on 16 vCPUs (AMD EPYC).", "Together these used 25 vCPU-minutes."]}}